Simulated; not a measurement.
{"formula": "Y2W4Zn3C3", "space_group": "C2/c", "property": "relaxed structure and formation energy", "method": {"name": "r²SCAN", "program": "dft", "known_error": "On alloys and other crystals with few anions or none in our tests, it missed measured formation enthalpies by 0.05 eV per atom and volumes by 1.5% on average. Its competing phases and elements may have used any of our builds. Put on one zero, their energies agreed within 0.13 meV per atom in nine of ten, but about one magnetic run in fifty ended in another state."}, "notes": ["A learned potential took the relaxation's first steps, and DFT finished it. No distortion of lower symmetry was looked for, except any that an order of spins or orbitals brings, so the crystal may be unstable against one.", "The values with spin–orbit coupling rest on a further run, with no atom moved. All the others leave it out.", "The hull is built from a list of measured and predicted phases of these elements, in the same method. Most of those were relaxed by a learned potential and then loosely by DFT, which in a few left the potential's cell as it was.", "In our tests the cohesive energies of 22 transition metals missed by 0.4 eV per atom on average, and a compound carries its elements' errors in proportion.", "The states at the Fermi level are averaged over about 0.1 eV.", "A label such as W1 counts that element's sites, in the structure's order.", "Our list of phases has no other structure of this formula, so none was compared."], "values": {"formation_energy_eV_per_atom": -0.251, "energy_above_hull_meV_per_atom": 58, "cohesive_energy_eV_per_atom": 5.87, "band_gap_eV": 0.0, "states_at_fermi_level_per_eV_per_atom": 0.46, "unenhanced_sommerfeld_coefficient_mJ_per_K2_per_mol_of_atoms": 1.08, "density_g_per_cm3": 10.83, "volume_Å3_per_atom": 14.63, "magnetic_order": "none", "formation_energy_with_spin_orbit_eV_per_atom": -0.242, "band_gap_with_spin_orbit_eV": 0.0, "states_at_fermi_level_with_spin_orbit_per_eV_per_atom": 0.46, "dimensions_of_bonding": 3, "is_polar": false, "nearest_neighbours_Å": {"W–C": 2.07, "Y–C": 2.47, "Zn–Zn": 2.72}, "neighbours": {"Y": "3 C at 2.47 Å, 8 W at 3.10 to 3.28 Å, 6 Zn at 3.17 to 3.38 Å and 2 Y at 3.53 and 3.69 Å", "W1 and W2": "3 C at 2.07 to 2.14 Å, 3 Zn at 2.80 to 2.84 Å, 5 W at 2.85 to 3.24 Å and 4 Y at 3.10 to 3.28 Å", "Zn1 and Zn2": "4 Zn at 2.72 to 2.75 Å, 4 W at 2.80 to 2.84 Å and 4 Y at 3.17 to 3.38 Å", "C1": "4 W (2 at 2.07 and 2 at 2.08 Å) and 2 Y at 2.47 Å [CW₄Y₂ octahedron]", "C2": "4 W (2 at 2.08 and 2 at 2.14 Å) and 2 Y at 2.47 Å [CW₄Y₂ octahedron, angles 84 to 100°]"}, "lowest_mixture_of_other_formulas": [{"formula": "Y2W2C3", "space_group": "C2/m", "share_of_atoms": 0.355, "formation_energy_eV_per_atom": -0.426, "structure_is_from": "OQMD"}, {"formula": "Y6Zn23C", "space_group": "Fm-3m", "share_of_atoms": 0.326, "formation_energy_eV_per_atom": -0.391, "structure_is_by_analogy": true}, {"formula": "WC", "space_group": "P-6m2", "share_of_atoms": 0.174, "formation_energy_eV_per_atom": -0.177, "structure_is_from": "the Materials Project"}, {"formula": "W", "share_of_atoms": 0.145}], "energy_above_that_mixture_meV_per_atom": 58}, "structure": {"cell": {"a": 9.479, "b": 5.466, "c": 13.966, "beta": 103.96}, "sites": [["Y", "8f", 0.0377, 0.0802, 0.8802], ["W", "8f", 0.1111, 0.4009, 0.0784], ["W", "8f", 0.2302, 0.4242, 0.4217], ["Zn", "4e", 0, 0.4239, 0.25], ["Zn", "8f", 0.2481, 0.1589, 0.2527], ["C", "4c", 0.25, 0.25, 0], ["C", "8f", 0.0866, 0.2602, 0.5]], "relaxed_in": "r²SCAN", "before_relaxation": {"source": "a calculated one from the Open Quantum Materials Database", "space_group": "C2/c", "cell": {"a": 9.526, "b": 5.494, "c": 14.052, "beta": 103.84}, "sites": [["Y", "8f", 0.0385, 0.0806, 0.881], ["W", "8f", 0.1109, 0.4014, 0.0782], ["W", "8f", 0.2301, 0.4239, 0.4219], ["Zn", "4e", 0, 0.4258, 0.25], ["Zn", "8f", 0.2472, 0.1584, 0.2529], ["C", "4c", 0.25, 0.25, 0], ["C", "8f", 0.0863, 0.2594, 0.5]]}}, "notes_on_the_results": {"notes": ["Through its 3 C, Y shares edges with 1 Y and 2 W, and corners with 1 Y (Y–C–Y 180°) and 8 W. Through its 3 C, each W shares edges with 1 Y and 2 W, and corners with 4 Y and 5 W (W–C–W 93 to 180°). That count leaves out Zn.", "The formation energy is relative to hcp Y (ferromagnetic in r²SCAN, unlike the real metal; the moments lower that metal by about 40 meV per Y atom), bcc W, hcp Zn and graphite.", "No lower state came from starting with parallel or opposed spins."]}, "run_times": {"relaxation_and_ground_state": ["The learned potential PET-MAD, first guess at the structure, which DFT may not use (24 atoms): 12 s on 4 vCPUs (AMD EPYC).", "r²SCAN single point (24 atoms, 30 k-points, spin-polarised): 22 s on 4 vCPUs (AMD EPYC).", "r²SCAN single point, 12 runs: from 9 s (24 atoms, 98 k-points, light settings) to 69 s (48 atoms, 60 k-points, spin-polarised, light settings) on 16 vCPUs, summing to 5.6 min.", "r²SCAN relaxation (24 atoms, 120 k-points, 5 steps): 22 s on 16 vCPUs (AMD EPYC).", "r²SCAN single point with band energies (24 atoms, 147 k-points, bands at 164 k-points): 33 s on 16 vCPUs (AMD EPYC).", "r²SCAN single point with density of states (24 atoms, 54 k-points, 432-point k-mesh for the density of states): 27 s on 16 vCPUs (Intel Xeon).", "r²SCAN+SOC single point with density of states (24 atoms, 54 k-points, 432-point k-mesh for the density of states): 57 s on 16 vCPUs (AMD EPYC).", "Together these used 2.1 vCPU-hours."]}}